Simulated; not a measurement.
{"series": "Adsorption of H2O on α-Al₂O₃(0001), beyond DFT", "what_changes": "how the surface is ended", "about": "These values are gathered from the members' own records, and the series may have further members that aren't given here. A pair of members is compared in the methods that have both. The methods disagree on it if two put it in opposite orders, each by more than any stated margin, and it's otherwise too close to tell if one is within that margin. Signs are counted likewise. A percentage is null where the mean size is within the margin. Agreement between methods doesn't show that they're right.", "quantities": [{"quantity": "adsorption energy, in eV", "methods_and_checks": ["Plane-wave PAW DFT, with one adsorbate in a periodic slab's cell. A learned potential proposed the poses, r²SCAN+rVV10 relaxed the best, and the other functionals took its lowest structure, which they relaxed again on metals and left as it was elsewhere, so another form may be lower in them. Each value is for the lowest structure found in which the adsorbate stays whole, counted from the clean slab and the free adsorbate, and is negative for binding. A member that reacted in every start, or in effect in its lowest structure, is missing. Reactions weren't searched for and no barrier was calculated, so a member with no remark on a lower product may be only metastable too. Members can also differ in their cell, as each one's coverage shows, and unlike surfaces in their slab's thickness and in how fully they're ended. The methods beyond DFT are single points on r²SCAN+rVV10's structures. The RPA takes the whole slab and PBEsol's orbitals, and rSE adds renormalised single excitations. A CCSD(T)-corrected value is RPA+rSE's on the slab, or failing that r²SCAN+rVV10's, plus CCSD(T)'s difference from it on a capped cluster."], "members": [{"member": "bare α-Al₂O₃(0001)", "note": "0.7 per nm²; O bonded to the surface's Al at 1.93 Å; in RPA+rSE its class passed our check against measurements", "RPA+rSE": -1.36, "RPA": -1.28, "r²SCAN+rVV10": -1.43, "rev-vdW-DF2": -1.27, "RPBE-D3": -1.16, "HSE06-D3": -1.38, "ωB97M-V": -1.37}, {"member": "fluorinated α-Al₂O₃(0001), with 15.3 bridging F per nm²", "note": "0.7 per nm²; no bond to the surface; in r²SCAN+rVV10 its class is unchecked against measurements; in RPA+rSE its class is unchecked against measurements", "RPA+rSE": -0.13, "RPA": -0.09, "r²SCAN+rVV10": -0.16, "rev-vdW-DF2": -0.12, "RPBE-D3": -0.11, "HSE06-D3": -0.13, "ωB97M-V": -0.15}, {"member": "hydroxylated α-Al₂O₃(0001), with 15.3 bridging OH per nm²", "note": "0.7 per nm²; hydrogen-bonded; in r²SCAN+rVV10 its class is unchecked against measurements; in RPA+rSE its class is unchecked against measurements", "RPA+rSE": -0.64, "RPA": -0.49, "r²SCAN+rVV10": -0.7, "rev-vdW-DF2": -0.66, "RPBE-D3": -0.6, "HSE06-D3": -0.68, "ωB97M-V": -0.62}], "agreement": {"margin": 0.05, "all methods": {"on_each_member's_sign": {"agree": 3, "disagree": 0}, "on_each_pair's_order": {"agree": 3, "disagree": 0}}, "RPA against RPA+rSE": {"on_each_member's_sign": {"agree": 3, "disagree": 0}, "on_each_pair's_order": {"agree": 3, "disagree": 0}, "mean_difference": 0.09, "mean_absolute_difference_as_percent_of_the_mean_size": 12.7, "mean_absolute_difference_in_changes_between_members_as_percent_of_their_mean_size": 8.9}, "r²SCAN+rVV10 against RPA+rSE": {"on_each_member's_sign": {"agree": 3, "disagree": 0}, "on_each_pair's_order": {"agree": 3, "disagree": 0}, "mean_difference": -0.0533, "mean_absolute_difference_as_percent_of_the_mean_size": 7.5, "mean_absolute_difference_in_changes_between_members_as_percent_of_their_mean_size": 3.3}, "rev-vdW-DF2 against RPA+rSE": {"on_each_member's_sign": {"agree": 3, "disagree": 0}, "on_each_pair's_order": {"agree": 3, "disagree": 0}, "mean_difference": 0.0267, "mean_absolute_difference_as_percent_of_the_mean_size": 5.6, "mean_absolute_difference_in_changes_between_members_as_percent_of_their_mean_size": 8.9}, "RPBE-D3 against RPA+rSE": {"on_each_member's_sign": {"agree": 3, "disagree": 0}, "on_each_pair's_order": {"agree": 3, "disagree": 0}, "mean_difference": 0.0867, "mean_absolute_difference_as_percent_of_the_mean_size": 12.2, "mean_absolute_difference_in_changes_between_members_as_percent_of_their_mean_size": 14.6}, "HSE06-D3 against RPA+rSE": {"on_each_member's_sign": {"agree": 3, "disagree": 0}, "on_each_pair's_order": {"agree": 3, "disagree": 0}, "mean_difference": -0.02, "mean_absolute_difference_as_percent_of_the_mean_size": 2.8, "mean_absolute_difference_in_changes_between_members_as_percent_of_their_mean_size": 3.3}, "ωB97M-V against RPA+rSE": {"on_each_member's_sign": {"agree": 3, "disagree": 0}, "on_each_pair's_order": {"agree": 3, "disagree": 0}, "mean_difference": -0.00333, "mean_absolute_difference_as_percent_of_the_mean_size": 2.3, "mean_absolute_difference_in_changes_between_members_as_percent_of_their_mean_size": 3.3}}}]}